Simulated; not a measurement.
{"formula": "ZrTiB4", "space_group": "P6/mmm", "property": "relaxed structure and formation energy", "method": {"name": "r²SCAN", "program": "dft", "known_error": "On alloys and other crystals with few anions or none in our tests, it missed measured formation enthalpies by 0.05 eV per atom and volumes by 1.5% on average. Its competing phases and elements may have used any of our builds. Put on one zero, their energies agreed within 0.13 meV per atom in nine of ten, but about one magnetic run in fifty ended in another state."}, "notes": ["A learned potential took the relaxation's first steps, and DFT finished it. No distortion of lower symmetry was looked for, except any that an order of spins or orbitals brings, so the crystal may be unstable against one.", "The hull is built from a list of measured and predicted phases of these elements, in the same method. Most of those were relaxed by a learned potential and then loosely by DFT, which in a few left the potential's cell as it was.", "In our tests the cohesive energies of 22 transition metals missed by 0.4 eV per atom on average, and a compound carries its elements' errors in proportion.", "The states at the Fermi level are averaged over about 0.1 eV.", "Our list of phases has no other structure of this formula, so none was compared.", "The relaxed crystal is itself among the listed phases, one from the Materials Project."], "structure": {"cell": {"a": 3.096, "c": 6.789}, "sites": [["Zr", "1a", 0, 0, 0], ["Ti", "1b", 0, 0, 0.5], ["B", "4h", "1/3", "2/3", 0.2665]], "relaxed_in": "r²SCAN", "before_relaxation": {"source": "a calculated one from the Materials Project", "space_group": "P6/mmm", "cell": {"a": 3.097, "c": 6.795}, "sites": [["Zr", "1a", 0, 0, 0], ["Ti", "1b", 0, 0, 0.5], ["B", "4h", "1/3", "2/3", 0.2664]]}}, "values": {"formation_energy_eV_per_atom": -1.07, "energy_above_hull_meV_per_atom": 19, "cohesive_energy_eV_per_atom": 6.93, "band_gap_eV": 0.0, "states_at_fermi_level_per_eV_per_atom": 0.11, "unenhanced_sommerfeld_coefficient_mJ_per_K2_per_mol_of_atoms": 0.26, "density_g_per_cm3": 5.37, "volume_Å3_per_atom": 9.39, "magnetic_order": "none", "dimensions_of_bonding": 3, "is_polar": false, "nearest_neighbours_Å": {"B–B": 1.79, "Ti–B": 2.39, "Zr–B": 2.54}, "neighbours": {"Zr": "12 B at 2.54 Å, 6 Zr at 3.10 Å and 2 Ti at 3.39 Å", "Ti": "12 B at 2.39 Å, 6 Ti at 3.10 Å and 2 Zr at 3.39 Å", "B": "3 B at 1.79 Å, 3 Ti at 2.39 Å and 3 Zr at 2.54 Å"}, "lowest_mixture_of_other_formulas": [{"formula": "TiB2", "space_group": "P6/mmm", "share_of_atoms": 0.5, "formation_energy_eV_per_atom": -1.115, "structure_is_from": "the Materials Project"}, {"formula": "ZrB2", "space_group": "P6/mmm", "share_of_atoms": 0.5, "formation_energy_eV_per_atom": -1.063, "structure_is_from": "the Materials Project"}], "energy_above_that_mixture_meV_per_atom": 19}, "notes_on_the_results": {"notes": ["The formation energy is relative to ω-Zr (lower in r²SCAN than its usual form), ω-Ti (lower in r²SCAN than its usual form) and α-rhombohedral B.", "No lower state came from starting with parallel spins.", "Its electrons could fill whole bands, but these overlap the next by at least 0.97 eV."]}, "run_times": {"relaxation_and_ground_state": ["The learned potential PET-MAD, first guess at the structure, which DFT may not use (6 atoms): 12 s on 4 vCPUs (AMD EPYC).", "r²SCAN single point, 5 runs (6 atoms): from 4 s (726 k-points, light settings) to 12 s (2,048 k-points) on 4 vCPUs, summing to 33 s.", "r²SCAN relaxation (6 atoms, 864 k-points, 8 steps): 3 s on one H100 GPU.", "r²SCAN relaxation (6 atoms, 2,048 k-points, 4 steps): 11 s on 4 vCPUs (Intel Xeon 6975P-C).", "r²SCAN single point with band energies, 3 runs (6 atoms, 1,014 k-points): from 4 s (bands at 300 k-points) to 4 s (bands at 28 k-points) on 4 vCPUs, summing to 12 s.", "r²SCAN single point with band energies (6 atoms, 1,014 k-points, bands at 886 k-points): 5 s on 16 vCPUs (AMD EPYC).", "Together these used 5.9 vCPU-minutes and 3 s of an H100."]}}